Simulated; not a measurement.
{"fragment": "CH2OH", "formula": "CH3O", "covered_by": "cod*, 2 in the cell, or 1.3 a nm²", "abbreviations": {"cod": "1,5-cyclooctadiene, C8H12"}, "face": "Ru(0001)", "about": "Part of a network of reactions for the thermal atomic layer deposition of Ru on itself. The slab was cut from the crystal at rev-vdW-DF2's lattice (a = 2.711, c = 4.276 Å), and is 6.4 Å thick, with its lowest 50% of atoms held. In rev-vdW-DF2's tests of this slab with Cl, CO and an adatom, a finer k-mesh than the energies' moved an energy of adsorption by up to 0.01 eV (0.5%), a wider cell (where the site was the same) by 0.01 eV (0.6%), and more held layers by 0.07 eV (3.3%), where the percentages are of those energies' mean size.", "method": "Plane-wave PAW DFT in our DFT code. rev-vdW-DF2 made the structures and vibrations, from starts that learned potentials proposed, and r²SCAN+rVV10, optB88-vdW and RPBE are single points on those structures. optB88-vdW is close kin to rev-vdW-DF2, so their agreement shows little. RPBE has no dispersion, so it binds large fragments too weakly, to the slab and to each other. A star marks what is adsorbed. Energies are electronic, with no zero-point energy unless they say so. PET-MAD ran with D3 dispersion. The slab is Ru100, with its lowest 50 atoms held, in a cell of 1.59 nm² by 25 Å, with a dipole correction. Its k-mesh is 2×2 shifted for structures and 3×3 shifted for energies, which are extrapolated from a Gaussian smearing of 0.2 eV. Each energy had a search for lower electronic states. rev-vdW-DF2's also tested for a magnet, and the other methods have spin only where it found one. In a bond or a structure the slab's atoms are marked (s) and the layer's (l), and z is from the slab's highest atom under the layer alone. Atoms count as bonded within 1.22 times the sum of their covalent radii plus 0.1 Å, and hollows of different stacking aren't told apart. Wavenumbers are with the slab held still, so by the reduced mass the stretch of a bond to one of its atoms is too low, by up to about half where that atom is much the lighter. The layer is held still too, so the stretch of a heavy atom's bond to one of its light atoms can be several times too low. The layer's copies are spectators, and whatever the equation names is added to them. Every structure has that same count, which stay whole on the slab but are arranged anew, and its energy is taken against the layer alone, as its own search arranged it, which needn't be the lowest way. What is added can squeeze the spectators into the rest of a small cell, which can cost more than on a wide face at this coverage. Only a metal atom that is added, bare or in a complex, may bond to spectators, and not if one of its ligands is their like. Any other bond to one counts as another species, and so as another step. Whether such a layer would form, or last at a process's temperature, isn't tested here.", "the_layer_alone_in_rev-vdW-DF2": {"copies_by_their_bonds": {"C to 2 Ru (×4); H to 1 Ru (×4)": 1, "C to 1 Ru (×4); H to 1 Ru (×2)": 1}}, "known_errors": ["Against 9 binding energies of H, O and small molecules on Ru, Rh and Ir, derived from measurements, the mean absolute error was 0.33 eV (29% of the mean size) in rev-vdW-DF2, 0.49 (43%) in r²SCAN+rVV10, 0.33 (29%) in optB88-vdW and 0.29 (25%) in RPBE. In rev-vdW-DF2, all of them were too strong. RPBE's error is mostly that of NH₃ and two alkanes, which it binds too weakly or not at all. In rev-vdW-DF2, 7 differences between them of over 0.2 eV (0.61 on average) were 25% off, and 100% had the right sign. So rev-vdW-DF2 missed our pass mark (0.2 eV and 25%, with differences under 50% off and 85% right in sign). Trends between faces are barely tested. No measured case had a halogen, a precursor or a large ligand, or was on Mo or a compound.", "That check is of clean faces. Among spectators only two values were checked, water's binding among O on Ru and CO's barrier to burning among O on Rh (with 0.44 of a layer, against the measured 0.5), and the mean absolute error was 0.18 eV (20% of the mean size) in rev-vdW-DF2, 0.33 (37%) in r²SCAN+rVV10, 0.18 (21%) in optB88-vdW and 0.27 (30%) in RPBE. These are too few for a pass.", "A lower arrangement may exist. A fragment that is no step's reactant has seldom had such a start.", "Of 161 random states and tops on covered faces, a search twice as long from another seed found one lower by over 0.1 eV for 29 (18%), by 1.12 eV at most, and only a higher one for 25. It found one for 1 of the 2 that had none.", "In 14 random cases with no spin in the narrower cells, VASP's r²SCAN+rVV10 gave the saddles' heights over their two ends within 0.008 eV of this program's on average (1.0% of their mean size), and 0.04 eV at worst."], "search": "The learned potential PET-MAD relaxed 73 starts, and then 32 changes to the lowest. Some were set aside, as a spectator broke up (8 starts); it bonded to a spectator (1 start). Another learned potential relaxed the lowest again. DFT relaxed 4 of the proposed structures.", "reaction": "CH4(g) + H2O(g) → CH2OH* + 1.5 H2(g)", "its_energy_eV": {"covered": {"rev-vdW-DF2": 0.89, "r²SCAN+rVV10": 0.89, "optB88-vdW": 1.0, "RPBE": 1.85, "range": "0.96 eV, 83% of their mean size (0.11 eV without RPBE)", "signs": "agree"}, "clean": {"rev-vdW-DF2": 0.78, "r²SCAN+rVV10": 0.74, "optB88-vdW": 0.83, "RPBE": 1.71}}, "rise_from_the_clean_face_eV": {"rev-vdW-DF2": 0.11, "r²SCAN+rVV10": 0.15, "optB88-vdW": 0.17, "RPBE": 0.15, "range": "0.06 eV, 41% of their mean size (0.06 eV without RPBE)", "signs": "agree"}, "in_rev-vdW-DF2": {"bonded": "C to 2 Ru; H to 1 Ru; O to 1 Ru", "bonded_on_the_clean_face": "C to 2 Ru; H to 1 Ru; O to 1 Ru", "bonds_to_the_slab_Å": {"C1–Ru(s)": [2.12, 2.4], "H2–Ru(s)": [1.99], "O4–Ru(s)": [2.29]}, "own_bonds_Å": {"C1–H2": 1.15, "C1–H3": 1.1, "C1–O4": 1.48, "O4–H5": 0.98}, "bader_charge_e": -0.33, "bader_charges_e": {"C1": 0.12, "H2": -0.02, "H3": 0.05, "O4": -1.02, "H5": 0.55}, "work_function_eV": {"the_layer_alone": 3.68, "with_it": 3.52}, "wavenumbers_cm-1": "145 171 247 286 447 531 589 798 1012 1170 1214 1388 2401 2926 3445", "to_the_nearest_spectators_Å": ["O4–H(l) 2.65", "H2–H(l) 2.78"], "structure_Å": "C1 0.00 0.00 1.35; H2 -1.11 -0.30 1.47; H3 0.47 -0.58 2.17; O4 -0.03 1.44 1.71; H5 0.90 1.72 1.82; Ru(s) 1.13 -0.34 -0.41; Ru(s) -1.52 -0.29 -0.48; Ru(s) -0.19 2.05 -0.49; H(l) -1.54 3.58 2.13; H(l) -2.82 -2.48 1.36"}, "notes": ["Some of the clean face's values are from a cell of another width."], "run_times": ["a search for a fragment's layers with the learned potential PET-MAD (260 atoms): 7,534 s on 16 vCPUs (AMD EPYC).", "anneals by molecular dynamics, and relaxations with a learned potential, and not DFT (140 atoms): 61 s on one shared H100.", "relaxations with a learned potential, and not DFT, 2 runs (140 to 145 atoms): 1 to 2 s each on one shared H100.", "rev-vdW-DF2 relaxation of a slab in our DFT code, 9 runs (140 to 145 atoms): 224 to 525 s each on 16 vCPUs (AMD EPYC, Intel Xeon).", "rev-vdW-DF2 single point on a slab in our DFT code, with a search for lower electronic states, 3 runs (140 to 145 atoms): 154 to 1,228 s each on 16 vCPUs (AMD EPYC, Intel Xeon).", "a search for a fragment's poses with the learned potential PET-MAD (105 atoms): 283 s on 16 vCPUs (Intel Xeon).", "a search for a fragment's poses among spectators with the learned potential PET-MAD (145 atoms): 767 s on 16 vCPUs (Intel Xeon).", "r²SCAN+rVV10 single point on a slab in our DFT code, with a search for lower electronic states, 2 runs (140 to 145 atoms): 619 to 856 s each on 16 vCPUs (AMD EPYC, Intel Xeon).", "optB88-vdW single point on a slab in our DFT code, with a search for lower electronic states, 2 runs (140 to 145 atoms): 137 to 165 s each on 16 vCPUs (AMD EPYC).", "RPBE single point on a slab in our DFT code, with a search for lower electronic states, 2 runs (140 to 145 atoms): 106 to 155 s each on 16 vCPUs (AMD EPYC, Intel Xeon).", "rev-vdW-DF2 force constants of an adsorbate by finite differences in our DFT code (145 atoms): 1,667 s on 16 vCPUs (Intel Xeon)."]}